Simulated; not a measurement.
{"formula": "FeP4O11", "space_group": "P-1", "property": "band gap", "method": {"name": "HSE06, without phonons or spin–orbit coupling", "program": "dft", "known_error": "In our tests on 44 magnetic insulators of 3d metals, HSE06 missed the measured gap, mostly an edge of absorption, by 0.7 eV on average, and was usually too wide."}, "notes": ["Excitations within a partly filled d shell can absorb light far below this gap.", "Coordinates of k are in the reciprocal axes of the conventional cell.", "The remaining notes are on the crystal's structure and ground state.", "r²SCAN+U can choose the wrong magnetic order, or give one to a crystal that really has none."], "caution": "The crystal's structure or ground state is in some doubt; see the notes after the results.", "values": {"band_gap_eV": 3.96, "gap_type": "direct", "valence_top_at": "Γ", "conduction_bottom_at": "Γ", "least_direct_gap_eV": 3.96, "sizes_of_the_largest_moments_within_atomic_spheres_μB": {"Fe": 3.48}}, "structure": {"cell": {"a": 9.208, "b": 9.269, "c": 10.697, "alpha": 108.88, "beta": 107.73, "gamma": 91.01}, "sites": [["Fe", "2i", 0.2272, 0.2689, 0.0017], ["Fe", "2i", 0.2561, 0.7814, 0.5197], ["P", "2i", 0.09, 0.4466, 0.2527], ["P", "2i", 0.098, 0.2272, 0.4099], ["P", "2i", 0.0976, 0.904, 0.2595], ["P", "2i", 0.2369, 0.5759, 0.8855], ["P", "2i", 0.2641, 0.9126, 0.0569], ["P", "2i", 0.4148, 0.1122, 0.7866], ["P", "2i", 0.4313, 0.25, 0.5727], ["P", "2i", 0.4404, 0.5874, 0.7238], ["O", "2i", 0.0304, 0.7621, 0.5367], ["O", "2i", 0.0543, 0.1888, 0.8026], ["O", "2i", 0.0807, 0.3336, 0.1146], ["O", "2i", 0.0853, 0.0851, 0.2765], ["O", "2i", 0.0873, 0.5315, 0.7535], ["O", "2i", 0.1396, 0.3661, 0.3707], ["O", "2i", 0.1818, 0.8566, 0.1426], ["O", "2i", 0.1864, 0.5963, 0.3162], ["O", "2i", 0.1985, 0.0301, 0.0016], ["O", "2i", 0.2078, 0.9095, 0.3948], ["O", "2i", 0.2376, 0.512, 0.9936], ["O", "2i", 0.2497, 0.2282, 0.5309], ["O", "2i", 0.2642, 0.7587, 0.9358], ["O", "2i", 0.2933, 0.9855, 0.6917], ["O", "2i", 0.3149, 0.64, 0.6314], ["O", "2i", 0.3669, 0.5258, 0.8207], ["O", "2i", 0.3907, 0.2357, 0.9045], ["O", "2i", 0.412, 0.3155, 0.1913], ["O", "2i", 0.4358, 0.9638, 0.1511], ["O", "2i", 0.4789, 0.4272, 0.6311], ["O", "2i", 0.4846, 0.1964, 0.7014], ["O", "2i", 0.4941, 0.1761, 0.461]], "relaxed_in": "r²SCAN+U (U = 2.5 eV on Fe)", "starting_structure": "a measured one from the Crystallography Open Database"}, "ground_state": {"method": "r²SCAN+U", "program": "dft", "energy_above_hull_meV_per_atom": 0, "band_gap_eV": 3.33, "magnetic_order": "ferrimagnetic", "kind_of_order_is_decided_in_this_method": false}, "notes_on_the_results": {"notes": ["Both edges belong to the spin of the positive moments.", "The valence bands are as high at the zone-boundary point k = (0, 0.5, 0), to within 0.01 eV.", "The remaining notes are on the crystal's structure and ground state.", "The magnetic order is undecided, since the lowest states are too close to rank with confidence. Its opposed Fe moments are equal, as in an antiferromagnet, and it counts as ferrimagnetic only because no symmetry relates their sites."]}, "run_times": {"this_property": ["HSE06 single point with band energies (64 atoms, 8 k-points, bands at 4 k-points, spin-polarised): 3.1 min on 32 vCPUs (AMD EPYC)."]}}